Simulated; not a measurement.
{"formula": "KLiZnO2", "space_group": "C2/m", "property": "orbital make-up of the electronic states", "method": {"name": "r²SCAN, with Löwdin's projections of the states", "program": "our DFT code", "known_error": "In our tests on 61 crystals, our DFT code and VASP agreed within 0.05 eV on a centre and 1 point on a share nine times in ten, but another choice of orbitals often changes a share by 10 to 60% of itself, and typically moves a centre by 0.1 eV, or by 0.3 for an early metal's d and 0.7 for a metal's p."}, "notes": ["Our DFT code projects the states on free atoms' orbitals, made orthogonal by Löwdin's method, and our own script averages over energy, so counts and shares are approximate.", "A shell's centre is the mean energy of the middle 80% of its filled states, over all its element's atoms, and its marks are the means around their 10% and 90% points. Its count includes its share of the bonds, so a formally empty shell has one too.", "What a shell has below the lowest energy that is counted, as in the 2s bands of N, O and F, is left out, so its count can be short.", "In our tests against measurement (in arXiv:1505.05245 and arXiv:2007.11150), r²SCAN put the d states of Zn and Cd 1.6 to 3.2 eV too high.", "Energies are from the valence-band top, and states are counted down to −12 eV, or −17 for K 3p and Zn 3d. A shell may have gaps between its marks, so its centre is a mean and needn't be a level. Weight in a distant band can pull a mark far out, and the centre too.", "The shares of the highest filled and the lowest empty state are means over any states that are degenerate with them. Those within 0.3 eV can differ, since a flatter band nearby can outweigh that state.", "The remaining notes are on the crystal's structure and ground state.", "The gap in r²SCAN is typically 20 to 30% too narrow, by our tests."], "caution": "Some of these results are doubtful; see the notes after them.", "values": {"filled_shells": {"K 3p": {"electrons_per_atom": 5.9, "centre_eV": -12.96, "lower_mark_eV": -13.3, "upper_mark_eV": -12.6}, "Zn 3d": {"electrons_per_atom": 9.9, "centre_eV": -4.81, "lower_mark_eV": -5.3, "upper_mark_eV": -2.5}, "O 2p": {"electrons_per_atom": 5.4, "centre_eV": -1.78, "lower_mark_eV": -4.6, "upper_mark_eV": -0.5}}, "shares_within_0.3_eV_of_the_valence_band_top_percent": {"O 2p": 84, "Zn 3d": 14, "the rest": 2}, "shares_within_0.3_eV_of_the_conduction_band_bottom_percent": {"O 2p": 9, "Zn 3d": 1, "the rest": 91}, "shares_of_the_highest_filled_state_percent": {"O 2p": 84, "Zn 3d": 15, "the rest": 2}, "shares_of_the_lowest_empty_state_percent": {"O 2p": 5, "Zn 3d": 1, "the rest": 94}}, "structure": {"cell": {"a": 10.758, "b": 3.331, "c": 8.196, "beta": 120.06}, "sites": [["K", "4i", 0.163, 0, 0.1305], ["Li", "4i", 0.3411, 0, 0.555], ["Zn", "4i", 0.0441, 0, 0.6827], ["O", "4i", 0.1617, 0, 0.5616], ["O", "4i", 0.4626, 0, 0.1946]], "relaxed_in": "r²SCAN", "starting_structure": "a calculated one from the Materials Project"}, "ground_state": {"method": "r²SCAN", "program": "our DFT code", "energy_above_hull_meV_per_atom": 0, "magnetic_order": "none"}, "notes_on_the_results": {"notes": ["The highest energy at which K 3p holds most of the states is −12.54 eV, and the next band begins 7.00 eV above that.", "The rest of the states lies in shells that aren't named, such as most elements' outer s, or in no orbital, as between the atoms. At the conduction-band bottom it is so large that the named shells are a poor description. Most metals' empty p shells aren't projected on, so their neighbours' counts and shares take in part of that weight."]}, "run_times": {"this_property": ["Our DFT code, r²SCAN single point with density of states (10 atoms, 8×8×8 k-mesh, 18×18×18 k-mesh for the density of states): 38 s on 16 vCPUs (AMD EPYC)."]}}